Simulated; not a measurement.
{"material": "amorphous Zr₅₉Si₄₁ oxide", "nominal_atomic_percent": {"O": 66.67, "Si": 13.67, "Zr": 19.67}, "how_its_cells_were_made": "The learned potential PET-MAD-S 1.6 cooled 6 melts of about 102 atoms (starting temperature 3800 to 4300 K) at 84 to 94 K/ps, with its pressure corrected to DFT's, to 45% of their starting temperature, and then to 300 K in a few ps. VASP, in r²SCAN+rVV10 without spin, then relaxed each glass's atoms and volume at 0 K. Springs kept the hot anions from pairing. So fast a quench leaves more disorder than a real glass has, and the composition may really crystallise or unmix.", "cell": "Number 1 of 6. One cell's values scatter about the glass's.", "atoms_in_the_cell": {"O": 68, "Si": 14, "Zr": 20}, "structure": {"method": "A learned potential's quench, last relaxed in r²SCAN+rVV10 by our DFT code.", "cubic_cell_side_angstrom": 11.173, "positions_angstrom": {"O": [[5.27, 1.35, 6.7], [9.41, 7.98, 5.4], [1.58, 10.54, 10.06], [3.15, 0.91, 5.17], [7.51, 6.33, 9.49], [0.81, 2.49, 0.88], [0.07, 8.57, 3.64], [6.83, 4.11, 1.84], [9.88, 2.01, 10.63], [4.82, 10.13, 6.27], [7.15, 6.38, 6.34], [2.18, 2.0, 9.98], [6.56, 8.59, 7.71], [3.47, 5.03, 5.53], [7.98, 0.6, 8.22], [1.27, 3.96, 8.65], [8.96, 9.58, 2.39], [0.87, 1.54, 4.07], [9.69, 9.19, 7.53], [6.5, 3.88, 6.08], [8.5, 6.67, 1.71], [3.52, 3.47, 0.6], [3.01, 0.26, 7.7], [0.51, 7.99, 8.98], [9.7, 1.55, 2.0], [10.27, 10.43, 5.21], [4.97, 7.56, 5.82], [2.39, 6.06, 10.04], [9.89, 3.02, 4.5], [4.09, 8.6, 3.72], [0.97, 5.09, 0.92], [1.75, 6.52, 7.55], [0.62, 10.61, 1.38], [9.68, 3.94, 1.42], [11.17, 7.85, 1.09], [5.66, 5.5, 4.21], [4.9, 6.77, 2.02], [5.61, 1.45, 1.64], [4.83, 2.53, 3.92], [3.15, 3.02, 7.11], [9.59, 5.98, 7.8], [1.69, 10.28, 4.07], [9.86, 5.52, 10.28], [5.23, 6.35, 8.23], [5.6, 9.34, 1.15], [6.2, 2.02, 10.32], [5.57, 4.86, 10.44], [5.3, 7.42, 10.69], [1.07, 4.13, 3.94], [0.92, 8.82, 6.21], [7.66, 10.03, 5.78], [0.09, 0.63, 8.07], [10.54, 6.08, 3.14], [3.13, 8.38, 8.92], [9.9, 10.07, 10.46], [2.83, 0.8, 2.43], [3.82, 0.08, 11.12], [3.1, 8.42, 0.93], [7.85, 0.3, 0.15], [5.61, 11.06, 3.75], [2.0, 6.61, 3.49], [7.32, 1.84, 3.61], [8.04, 5.07, 4.09], [0.42, 5.91, 5.58], [8.31, 3.82, 8.97], [7.11, 7.86, 3.67], [0.67, 3.0, 6.28], [5.53, 10.56, 9.34]], "Si": [[4.02, 0.36, 6.41], [8.79, 5.38, 9.08], [0.46, 9.56, 4.88], [2.0, 7.22, 9.01], [10.38, 2.56, 0.89], [2.19, 0.65, 3.87], [5.8, 1.41, 3.26], [5.97, 7.25, 7.08], [6.92, 5.2, 5.28], [0.29, 2.9, 4.71], [9.17, 9.5, 6.01], [0.7, 5.72, 3.97], [4.67, 8.01, 0.91], [5.9, 6.25, 9.72]], "Zr": [[2.0, 0.8, 0.54], [4.66, 3.23, 5.76], [5.77, 9.25, 4.48], [3.93, 6.67, 4.19], [11.03, 10.04, 8.95], [9.24, 7.86, 3.28], [10.43, 5.95, 0.92], [1.55, 1.95, 8.12], [6.78, 6.04, 2.47], [1.38, 8.79, 1.99], [5.89, 11.1, 0.21], [8.11, 1.94, 9.63], [9.57, 10.83, 1.07], [10.88, 7.28, 7.03], [1.86, 4.66, 6.78], [5.45, 3.32, 0.48], [1.97, 4.14, 10.71], [3.44, 10.24, 9.36], [6.55, 10.6, 7.55], [8.57, 3.21, 3.09]]}}, "density": {"method": "The volume that VASP's r²SCAN+rVV10 gave after the learned potential's quench.", "known_error": "It was 4% from the measured density (root mean square) in 45 oxide glasses and dense films.", "g_per_cm3": 3.94}, "thermal_conductivity": {"method": "Calculated by the harmonic theory of Allen and Feldman, in r²SCAN+rVV10 without spin, by our plane-wave PAW DFT code. That relaxed the cell's atoms again at its volume, to 0.003 eV/Å, and found its force constants by perturbation theory, at 500 eV and Γ. They were interpolated to 4×4×4 wavevectors, with the long-ranged forces of the Born charges. A mode's diffusivity sums its couplings to the others by the heat flux, and we gave that sum's delta function a Gaussian's standard deviation of 1.2 meV, which is four spacings of the lower half of the modes. The modes have Bose–Einstein statistics, and the structure is frozen at every temperature. Anharmonicity, the long free paths of sound waves, any electrons' heat and a film's interfaces are left out.", "known_error": "It usually reads low, and it failed its check on films. For about 55 bulk oxide glasses at room temperature, it gave a median 0.8 of the measured value, and 0.65 to 1.1 for eight in ten. About a quarter of those were measured as diffusivities, which we multiplied by our own heat capacities. For 19 oxide and nitride films the median was 0.8 too, but that range was 0.5 to 1.6, and it predicted the changes between one laboratory's films no better than assuming none. In–Zn and In–Ga–Zn oxides read 0.45 to 0.75, and no oxide of Hf or Zr could be checked. Other temperatures are nearly unchecked, and the cold values can be much lower still, as Si₃N₄'s was at 100 K.", "at_300_k_w_per_m_k": 0.743, "along_x_y_and_z_at_300_k_w_per_m_k": [0.723, 0.808, 0.697], "by_temperature_w_per_m_k": {"100 K": 0.383, "150 K": 0.52, "200 K": 0.618, "250 K": 0.689, "300 K": 0.743, "400 K": 0.814, "500 K": 0.857, "600 K": 0.885}}, "dielectric_response": {"method": "Perturbation theory in r²SCAN+rVV10 by our DFT code, on a shifted 2×2×2 mesh, with the ions' part from the harmonic modes at Γ. One soft mode can dominate that part in a cell.", "known_error": "These weren't themselves checked against measurements. In 356 oxide cells both constants were a median 2% above those of a method in VASP, whose static constant erred by about 25% against measured oxides. That one was 1.6 to 1.8 times too high for five of nine films with much La or Zr, and only 0.4 to 0.6 of the four highest measured constants, those of Nb₂O₅, SrTa₂O₆, LaLuO₃ and a bismuth borate.", "electronic_dielectric_constant": 3.42, "static_dielectric_constant": 11.4, "mean_born_charges_e": {"O": -2.15, "Si": 3.54, "Zr": 4.85}}, "run_times": ["r²SCAN+rVV10 relaxation, perturbation theory with a field and Allen–Feldman sums in our DFT code (102 atoms): 549 s on 16 vCPUs (AMD EPYC)."]}